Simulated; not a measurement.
{"film": "amorphous In–Ga–Zn oxide (In:Ga:Zn = 3:1:1)", "defect": "one added H", "series": "Added H atoms in amorphous In–Ga–Zn oxide (In:Ga:Zn = 3:1:1), from site to site", "method": "Plane-wave PAW DFT in our DFT code, at the one k-point (¼, ¼, ¼) and at the film's own fixed lattice. r²SCAN found the structures, with the middle of a smooth cutoff at 330 eV in the searches and then at 540 eV. HSE06, DD-PBE0 and HISS are single points at those structures, at 510 eV. DD-PBE0 has 1/ε∞ = 0.26 of exact exchange, by the film's calculated ε∞, and HISS is a double range-separated hybrid. An even number of electrons was relaxed without spin, and then tested for a lower magnetic state in r²SCAN, but in the hybrids only at saddles with a narrow gap. \"HSE06, relaxed\" is no single point, but has each structure converged again in HSE06. At each charge DFT relaxed starting structures about the site, and for a full shell that stayed there a learned potential proposed more. The lowest form at the site was taken, which needn't be the lowest in the cell. Where hops were searched, it then settled, step by step, into any lower minimum that it reaches with its electrons kept, either over less than 0.2 eV or, if that minimum is no hop away, by a way no higher than its lowest hop. Values are for the settled form unless they say otherwise. H was searched throughout one sphere, of radius 3.5 Å about an O, so its forms lie at different places. At +1 it's a hydroxyl. At −1 it was searched as H⁻ on metal, and separately as a hydroxyl beside two electrons that metals trap within 4.2 Å of the H, and a level takes the lower of those in each method unless it says otherwise. That second search mostly began by drawing two metals together as the O between them made way. It had no learned potential, hops or settling, so how fast its form arises is unknown, and charge 0 wasn't started from it. A hop moves an O or H by over 1.5 Å to another site, or changes what an H is bonded to. It keeps any trapped electrons at every minimum and saddle on its way, and in r²SCAN has a barrier back of at least 0.15 eV. Its barrier is r²SCAN's highest saddle over the start, with no zero-point energy or correction for images. Where it has several, those within 0.1 eV of that one were tested too, and some lower ones, as where its prefactor is large. Its rate adds the waiting time over any of them that lengthens the wait by a quarter or more in some method. An untested one may still be the slowest. A rate is along that one way, and counts no time in any minimum but the start. A hop's end may fall further. A single hop may be undone, so these aren't the activation energies of diffusion. Climbing-image nudged elastic bands (NEBs) ran towards the likeliest neighbouring minima. A saddle was sought at each hump, and any that converged was relaxed down both sides, until saddles, or NEBs with no hump, joined the two ends, or a few rounds had run. The lowest hops found are given, with each sort of end in turn. Rates are from harmonic transition-state theory with quantum modes and no thermal expansion, times Skodje and Truhlar's tunnelling factor for a parabolic barrier. A prefactor is one saddle's rate divided by exp(−barrier/kT), so it includes the zero-point energy, which the barrier leaves out. Every method's rate has r²SCAN's prefactor, in which any other mode within 15 cm⁻¹ of zero counts as 15. The modes are the whole cell's, at the lower cutoff. Structures and charges are r²SCAN's. In, Ga and Zn count as bonded to O within 2.65, 2.35 and 2.5 Å, and to H within 2.45, 2.2 and 2.25. A bond to O is broken or made if it passes that by 0.15 Å on both sides. Coordinates are in Å from the O, the vacant site, the H or the middle of two H.", "film's_making": "The film is modelled by 8 cubic, periodic and stoichiometric cells of 168 atoms, with no surface and no hydrogen of their own. A learned potential cooled each from a melt, at 10 K/ps from 1,900 to 700 K, at no pressure. r²SCAN relaxed the cells to zero pressure, though a cube keeps a shear stress of about 1 GPa, and aged them: it put a vacancy (neutral, and +2) or a proton at each O, or a hydride beside each metal atom, relaxed, undid that and relaxed again, and kept any form that was over 0.04 eV lower with no O–O or metal–metal bond. A wider search can still find lower ones. A sputtered or ALD film isn't made so, and its structure may differ.", "known_errors": "At 34 sites r²SCAN's search was repeated with twice the effort and another seed. Of their 50 lowest barriers, 37 stayed within 0.05 eV. The rest moved by a median of 24%, and three several-fold, mostly as the defect began in another form. At the full cutoff and with opposite finite differences, 12 hops' r²SCAN prefactors moved by 0.08 of a decade (root mean square; 20%), but the harmonic approximation itself wasn't tested. Converged again in cells eight times as large, in r²SCAN at the lower cutoff, 61 barriers moved by 0.10 eV (root mean square; 12% of their mean), and most where the defect rearranges the film widely. Nine more had saddles whose filled level lay over r²SCAN's conduction edge or within 0.3 eV of it, and at least four of those ionised. Even with their electrons kept at the defect, the nine fell by 25% on average (17% in HSE06 at those structures), and two by over 75%. At the same structures, 31 r²SCAN barriers differed in VASP by 0.05 eV (root mean square; 6%). Against the RPA at the same structures, 36 barriers of defects with H were on average 12% lower in r²SCAN, and 7 to 8% in HSE06 and DD-PBE0, while HISS's scattered by 12%. For 24 of bare vacancies, the root mean square difference was 5% in HSE06 and DD-PBE0, 10% in r²SCAN and 14% in HISS. ", "lab_check": "We found no measurement of single hops in a film, or of H⁻'s, so only H⁺'s long-range diffusion was tested. For H⁺ in crystalline In₂O₃, HSE06's diffusivity at 450 °C was 6 times the measured one, within our bar of 30 times, but its activation energy was 44% (0.21 eV) too high, which misses our bar of 25%. In amorphous InGaZnO₄, HSE06's diffusivity (a geometric mean of eight cells) was off from four measured ones by a factor of 12 (from the logarithms' root mean square), within the bar of 30, being about 12 times too low at 100 °C and 19 times too high at 400. Its activation energy was 54% (0.44 eV) over the slope through those four, which misses the bar of 25%, and the other methods' were 46 to 68% over. The search was widened after the first comparison, in which HSE06 had a factor of 14 and 61%. The four are from one study, by way of a later paper's figure, of films rich in H whose ratio we took to be 1:1:1, and don't lie on one line: deuterium's slope up to 200 °C is 0.89 eV, and H's from 300 °C is 1.29. In crystalline ZnO, where we set no bar as measured slopes disagree, HSE06's diffusivity at 300 °C was about 85 times two measured ones, which traps may lower. Models of films' anneals and transistors' drift that were built on like calculations have missed their tests against measurements.", "cell": {"atoms": "In42 Ga14 Zn14 O98", "side_Å": 12.91, "film's_density_g/cm³": 6.27}, "site": "cell 2, site 72, an O that was chosen at random, apart from its cell's others", "charges": [{"charge": "+1", "start": {"hydrogen_is": "a hydroxyl", "hydrogen": [{"nearest_O_Å": 0.984, "next_O_Å": 1.79, "between_those_O_Å": 2.68, "nearest_O's_metals": "In at 2.12 Å (5 O), In at 2.51 Å (6 O), In at 2.55 Å (6 O)", "Bader_charge_e": 0.57}]}, "search": "29 relaxations at neighbouring places, 60 NEBs and 60 saddles", "hops": [{"hop": "the proton moves to another O", "saddles_on_the_way": 3, "at_the_highest": "H turns on its O", "H_moves_Å": [2.67], "film's_change": {"furthest_move": "O by 0.97 Å", "move_over_0.5_Å": "1 O", "bonds_broken": "1 In–O", "bonds_made": "1 In–O"}, "saddle": {"its_unstable_mode_moves_most": "H", "hydrogen": [{"nearest_O_Å": 0.962, "next_O_Å": 1.96, "between_those_O_Å": 2.85, "nearest_O's_metals": "Zn at 1.91 Å (5 O), In at 2.10 Å (6 O)", "Bader_charge_e": 0.56}], "atoms_within_3.5_Å_of_the_moving_H_xyz": "H 0.00 0.00 0.00; O 0.75 0.58 0.19; O -1.81 -0.38 -0.64; Zn 1.00 1.77 -1.28; In -1.96 -0.15 1.53; In -0.61 -1.44 -2.03; O 0.69 0.08 -2.62; In 2.10 0.30 1.77; O -0.33 0.28 2.82; O -1.65 2.62 -0.48; Ga -2.55 1.31 -1.32; O 0.35 -2.96 -1.15; O 2.29 -1.86 1.59; O -1.42 -2.20 2.16", "imaginary_wavenumber_cm⁻¹": 148}, "end": {"hydrogen_is": "a hydroxyl", "hydrogen": [{"nearest_O_Å": 0.97, "next_O_Å": 2.2, "between_those_O_Å": 2.93, "nearest_O's_metals": "Zn at 1.96 Å (5 O), In at 2.16 Å (5 O)", "Bader_charge_e": 0.55}]}, "end_over_the_start_eV": {"r²SCAN": 0.26, "HSE06": 0.24, "DD-PBE0": 0.24, "HISS": 0.23, "HSE06, relaxed": 0.24}, "barrier_eV": {"r²SCAN": 0.45, "HSE06": 0.4, "DD-PBE0": 0.4, "HISS": 0.36}, "barrier's_range_across_methods": {"eV": 0.1, "percent_of_their_mean": 24}, "zero-point_change_eV": 0.0, "other_saddles_that_slow_it": [{"over_r²SCAN's_highest_eV": {"r²SCAN": -0.08, "HSE06": -0.01, "DD-PBE0": 0.0, "HISS": 0.08}, "imaginary_wavenumber_cm⁻¹": 687, "zero-point_change_eV": -0.12, "prefactor_THz": {"100 °C": 150.0, "250 °C": 64.0, "400 °C": 40.0}}, {"over_r²SCAN's_highest_eV": {"r²SCAN": -0.1, "HSE06": -0.01, "DD-PBE0": -0.01, "HISS": 0.06}, "imaginary_wavenumber_cm⁻¹": 68, "zero-point_change_eV": -0.02, "prefactor_THz": {"100 °C": 9.6, "250 °C": 9.8, "400 °C": 10.0}}], "rates": {"100 °C": {"prefactor_THz": 2.6, "log10_of_the_rate_per_second": {"r²SCAN": 6.3, "HSE06": 6.9, "DD-PBE0": 6.9, "HISS": 7.1}, "range_in_decades": 0.9, "H's_rate_over_D's": 1.1}, "250 °C": {"prefactor_THz": 2.8, "log10_of_the_rate_per_second": {"r²SCAN": 8.1, "HSE06": 8.5, "DD-PBE0": 8.5, "HISS": 8.6}, "range_in_decades": 0.6, "H's_rate_over_D's": 1.0}, "400 °C": {"prefactor_THz": 3.0, "log10_of_the_rate_per_second": {"r²SCAN": 9.0, "HSE06": 9.3, "DD-PBE0": 9.3, "HISS": 9.5}, "range_in_decades": 0.4, "H's_rate_over_D's": 1.0}}, "notes": ["At the saddle, a run in relaxed HSE06 failed.", "Its rates, and H's over D's (in r²SCAN), count the other saddles given too, while the barrier and the prefactor beside them are those of r²SCAN's highest alone. A height over it is from single points at both saddles, as the search left them, with spin tested only at a narrow gap."]}, {"hop": "the proton moves to another O", "saddles_on_the_way": 3, "H_moves_Å": [3.62], "film's_change": {"furthest_move": "O by 0.93 Å", "move_over_0.5_Å": "1 O", "bonds_made": "1 In–O"}, "saddle": {"its_unstable_mode_moves_most": "H", "hydrogen": [{"nearest_O_Å": 1.222, "next_O_Å": 1.23, "between_those_O_Å": 2.43, "nearest_O's_metals": "Ga at 1.92 Å (5 O), In at 2.15 Å (6 O), In at 2.60 Å (6 O)", "Bader_charge_e": 0.6}], "atoms_within_3.5_Å_of_the_moving_H_xyz": "H 0.00 0.00 0.00; O 0.28 0.99 0.65; O -0.31 -0.80 -0.88; In -0.81 1.73 -1.05; Ga 1.93 0.43 1.45; In 1.48 -2.07 -0.22; O 2.78 -0.22 -0.23; O 1.73 -1.43 1.86; O 0.85 1.59 -2.41; O -2.10 -2.19 1.07; O -1.45 0.20 2.89; In -2.92 -0.34 1.39; In -0.36 -1.63 -2.84; O -2.93 1.49 0.24", "imaginary_wavenumber_cm⁻¹": 983}, "end": {"hydrogen_is": "a hydroxyl", "hydrogen": [{"nearest_O_Å": 0.98, "next_O_Å": 1.91, "between_those_O_Å": 2.73, "nearest_O's_metals": "Ga at 1.98 Å (5 O), In at 2.24 Å (6 O), In at 2.45 Å (6 O)", "Bader_charge_e": 0.58}]}, "end_over_the_start_eV": {"r²SCAN": 0.19, "HSE06": 0.29, "DD-PBE0": 0.3, "HISS": 0.45, "HSE06, relaxed": 0.31}, "barrier_eV": {"r²SCAN": 0.59, "HSE06": 0.65, "DD-PBE0": 0.67, "HISS": 0.78, "HSE06, relaxed": 0.67}, "barrier's_range_across_methods": {"eV": 0.19, "percent_of_their_mean": 29}, "zero-point_change_eV": -0.16, "other_saddles_that_slow_it": [{"over_r²SCAN's_highest_eV": {"r²SCAN": -0.08, "HSE06": -0.14, "DD-PBE0": -0.15, "HISS": -0.27}, "imaginary_wavenumber_cm⁻¹": 469, "zero-point_change_eV": -0.02, "prefactor_THz": {"100 °C": 11.0, "250 °C": 11.0, "400 °C": 12.0}}, {"over_r²SCAN's_highest_eV": {"r²SCAN": -0.23, "HSE06": -0.29, "DD-PBE0": -0.3, "HISS": -0.4}, "imaginary_wavenumber_cm⁻¹": 305, "zero-point_change_eV": -0.03, "prefactor_THz": {"100 °C": 19.0, "250 °C": 18.0, "400 °C": 18.0}}], "rates": {"100 °C": {"prefactor_THz": 3400.0, "log10_of_the_rate_per_second": {"r²SCAN": 6.2, "HSE06": 6.0, "DD-PBE0": 5.9, "HISS": 4.9, "HSE06, relaxed": 5.8}, "range_in_decades": 1.2, "H's_rate_over_D's": 1.5}, "250 °C": {"prefactor_THz": 800.0, "log10_of_the_rate_per_second": {"r²SCAN": 8.1, "HSE06": 7.9, "DD-PBE0": 7.9, "HISS": 7.3, "HSE06, relaxed": 7.8}, "range_in_decades": 0.8, "H's_rate_over_D's": 1.5}, "400 °C": {"prefactor_THz": 400.0, "log10_of_the_rate_per_second": {"r²SCAN": 9.2, "HSE06": 9.1, "DD-PBE0": 9.0, "HISS": 8.6, "HSE06, relaxed": 8.9}, "range_in_decades": 0.6, "H's_rate_over_D's": 1.4}}, "notes": ["Its rates, and H's over D's (in r²SCAN), count the other saddles given too, while the barrier and the prefactor beside them are those of r²SCAN's highest alone. A height over it is from single points at both saddles, as the search left them, with spin tested only at a narrow gap. Relaxed HSE06 takes HSE06's."]}, {"hop": "the proton moves to another O", "saddles_on_the_way": 2, "H_moves_Å": [4.05], "film's_change": {"furthest_move": "O by 0.97 Å", "move_over_0.5_Å": "1 O", "bonds_made": "1 In–O"}, "saddle": {"its_unstable_mode_moves_most": "H", "hydrogen": [{"nearest_O_Å": 1.202, "next_O_Å": 1.29, "between_those_O_Å": 2.49, "nearest_O's_metals": "Ga at 1.91 Å (4 O), In at 2.15 Å (5 O)", "Bader_charge_e": 0.6}], "atoms_within_3.5_Å_of_the_moving_H_xyz": "H 0.00 0.00 0.00; O 0.15 0.91 0.77; O -0.36 -0.91 -0.85; Ga 0.72 2.18 -0.55; In -1.20 -1.92 0.84; O 0.97 1.19 -2.08; In -0.97 0.43 -2.49; In 2.07 0.93 1.74; O 0.77 -2.50 1.35; O -1.23 -0.97 2.69; Ga 2.33 -2.10 0.46; O 3.18 -0.52 0.78; O -2.69 1.17 -1.57; O 2.44 2.31 0.02; O 2.33 -2.03 -1.40; O -0.66 3.27 -0.84; In 0.53 -2.68 -2.11; In -1.63 1.16 2.83", "imaginary_wavenumber_cm⁻¹": 1015}, "end": {"hydrogen_is": "a hydroxyl", "hydrogen": [{"nearest_O_Å": 0.972, "next_O_Å": 2.03, "between_those_O_Å": 2.67, "nearest_O's_metals": "In at 2.20 Å (5 O), In at 2.27 Å (5 O), In at 2.32 Å (5 O)", "Bader_charge_e": 0.58}]}, "end_over_the_start_eV": {"r²SCAN": 0.03, "HSE06": 0.12, "DD-PBE0": 0.12, "HISS": 0.24, "HSE06, relaxed": 0.13}, "barrier_eV": {"r²SCAN": 0.93, "HSE06": 1.09, "DD-PBE0": 1.11, "HISS": 1.34, "HSE06, relaxed": 1.1}, "barrier's_range_across_methods": {"eV": 0.4, "percent_of_their_mean": 36}, "zero-point_change_eV": -0.16, "rates": {"100 °C": {"prefactor_THz": 4500.0, "log10_of_the_rate_per_second": {"r²SCAN": 3.0, "HSE06": 1.0, "DD-PBE0": 0.7, "HISS": -2.4, "HSE06, relaxed": 0.8}, "range_in_decades": 5.4, "H's_rate_over_D's": 5.0}, "250 °C": {"prefactor_THz": 1000.0, "log10_of_the_rate_per_second": {"r²SCAN": 6.0, "HSE06": 4.5, "DD-PBE0": 4.3, "HISS": 2.1, "HSE06, relaxed": 4.4}, "range_in_decades": 3.9, "H's_rate_over_D's": 3.1}, "400 °C": {"prefactor_THz": 490.0, "log10_of_the_rate_per_second": {"r²SCAN": 7.7, "HSE06": 6.5, "DD-PBE0": 6.4, "HISS": 4.7, "HSE06, relaxed": 6.4}, "range_in_decades": 3.0, "H's_rate_over_D's": 2.4}}}], "notes": ["The search ended while the defect was still finding lower forms, so few of this one's hops were tried."]}, {"charge": "−1", "start": {"hydrogen_is": "H on metal", "hydrogen": [{"nearest_O_Å": 2.76, "its_metals": "Zn at 1.67 Å (4 O), In at 1.94 Å (5 O)", "Bader_charge_e": -0.44}]}, "search": "22 relaxations at neighbouring places, 12 NEBs and 17 saddles", "ionising": "It can give electrons to the conduction band, as it becomes a hydroxyl. In r²SCAN the lowest such way found has its top 0.81 eV over the start. That is only an upper bound, and has no rate, since the band lies well over its true edge at this k-point.", "hops": [{"hop": "H moves among the metals", "saddles_on_the_way": 1, "H_moves_Å": [3.91], "film's_change": {"furthest_move": "O by 2.18 Å", "move_over_0.5_Å": "5 O and 1 In", "bonds_broken": "3 In–O", "bonds_made": "2 In–O and 1 Zn–O"}, "saddle": {"its_unstable_mode_moves_most": "H", "hydrogen": [{"nearest_O_Å": 2.359, "its_metals": "In at 1.80 Å (4 O), Zn at 2.11 Å (5 O)", "Bader_charge_e": -0.4}], "atoms_within_3.5_Å_of_the_moving_H_xyz": "H 0.00 0.00 0.00; In -0.30 -1.53 0.91; Zn -1.37 -0.02 -1.61; O -0.99 1.05 1.87; O 1.30 -1.94 -0.72; O -1.22 1.99 -0.82; O 0.46 0.56 -2.48; O -2.09 -1.59 -0.50; Ga 1.68 -0.70 -2.05; In 0.60 2.54 -1.63; Ga -1.94 2.41 0.87; O 0.73 -1.45 2.79", "imaginary_wavenumber_cm⁻¹": 107}, "end": {"hydrogen_is": "H on metal", "hydrogen": [{"nearest_O_Å": 2.705, "its_metals": "In at 1.84 Å (5 O)", "Bader_charge_e": -0.46}]}, "end_over_the_start_eV": {"r²SCAN": -0.16, "HSE06": -0.1, "DD-PBE0": -0.1, "HISS": -0.05, "HSE06, relaxed": -0.09}, "barrier_eV": {"r²SCAN": 0.57, "HSE06": 0.49, "DD-PBE0": 0.49, "HISS": 0.5, "HSE06, relaxed": 0.48}, "barrier's_range_across_methods": {"eV": 0.09, "percent_of_their_mean": 18}, "zero-point_change_eV": -0.02, "rates": {"100 °C": {"prefactor_THz": 17.0, "log10_of_the_rate_per_second": {"r²SCAN": 5.5, "HSE06": 6.6, "DD-PBE0": 6.6, "HISS": 6.5, "HSE06, relaxed": 6.8}, "range_in_decades": 1.3, "H's_rate_over_D's": 1.2}, "250 °C": {"prefactor_THz": 17.0, "log10_of_the_rate_per_second": {"r²SCAN": 7.7, "HSE06": 8.5, "DD-PBE0": 8.5, "HISS": 8.4, "HSE06, relaxed": 8.6}, "range_in_decades": 0.9, "H's_rate_over_D's": 1.1}, "400 °C": {"prefactor_THz": 17.0, "log10_of_the_rate_per_second": {"r²SCAN": 8.9, "HSE06": 9.6, "DD-PBE0": 9.6, "HISS": 9.5, "HSE06, relaxed": 9.6}, "range_in_decades": 0.7, "H's_rate_over_D's": 1.1}}}, {"hop": "H moves among the metals", "saddles_on_the_way": 1, "H_moves_Å": [3.52], "film's_change": {"furthest_move": "O by 2.15 Å", "move_over_0.5_Å": "6 O and 1 In", "bonds_broken": "3 In–O", "bonds_made": "3 In–O and 1 Zn–O"}, "saddle": {"its_unstable_mode_moves_most": "H", "hydrogen": [{"nearest_O_Å": 2.353, "its_metals": "Zn at 1.83 Å (5 O), In at 2.34 Å (6 O)", "Bader_charge_e": -0.46}], "atoms_within_3.5_Å_of_the_moving_H_xyz": "H 0.00 0.00 0.00; Zn 1.27 -0.19 -1.30; In -1.03 -1.89 0.90; O 0.99 -2.13 -0.17; O -1.88 1.18 -1.09; Ga 0.92 2.06 1.11; O 1.62 1.86 -0.58; Zn -1.82 1.62 0.84; O 1.98 0.61 1.98; Ga -2.31 -0.43 -1.76; O -2.54 -0.14 1.45; O -1.64 -2.15 -1.17; In -0.24 2.44 -1.75; O -0.43 1.71 2.45; O 0.31 -1.57 2.57; O -0.49 3.12 0.24; O 0.67 0.96 -3.02; Ga 0.31 0.18 3.26; In 2.43 -1.76 1.40", "imaginary_wavenumber_cm⁻¹": 132}, "end": {"hydrogen_is": "H on metal", "hydrogen": [{"nearest_O_Å": 1.967, "its_metals": "In at 1.70 Å (4 O)", "Bader_charge_e": -0.27}]}, "end_over_the_start_eV": {"r²SCAN": 0.18, "HSE06": 0.06, "DD-PBE0": 0.05, "HISS": -0.02, "HSE06, relaxed": 0.05}, "barrier_eV": {"r²SCAN": 0.67, "HSE06": 0.68, "DD-PBE0": 0.69, "HISS": 0.82, "HSE06, relaxed": 0.69}, "barrier's_range_across_methods": {"eV": 0.15, "percent_of_their_mean": 21}, "zero-point_change_eV": -0.09, "rates": {"100 °C": {"prefactor_THz": 780.0, "log10_of_the_rate_per_second": {"r²SCAN": 5.9, "HSE06": 5.7, "DD-PBE0": 5.6, "HISS": 3.8, "HSE06, relaxed": 5.6}, "range_in_decades": 2.0, "H's_rate_over_D's": 1.4}, "250 °C": {"prefactor_THz": 510.0, "log10_of_the_rate_per_second": {"r²SCAN": 8.3, "HSE06": 8.1, "DD-PBE0": 8.1, "HISS": 6.8, "HSE06, relaxed": 8.1}, "range_in_decades": 1.5, "H's_rate_over_D's": 1.2}, "400 °C": {"prefactor_THz": 420.0, "log10_of_the_rate_per_second": {"r²SCAN": 9.6, "HSE06": 9.5, "DD-PBE0": 9.5, "HISS": 8.5, "HSE06, relaxed": 9.5}, "range_in_decades": 1.1, "H's_rate_over_D's": 1.2}}}]}], "note_on_the_runs": "A run of rough relaxations has up to four, with the time of all and the steps of the longest.", "run_times": ["rough r²SCAN relaxations of a search, in our DFT code, 10 runs (169 atoms): 140 to 547 s each on 8 vCPUs (AMD EPYC).", "rough r²SCAN bands, with their saddles and descents, in our DFT code, 72 runs (169 atoms): 133 to 2,561 s each on 8 vCPUs (AMD EPYC, Intel Xeon).", "rough r²SCAN relaxations of a search, in our DFT code, 4 runs (169 atoms): 282 to 605 s each on 4 vCPUs (AMD EPYC).", "r²SCAN saddle search and single point, in our DFT code, 6 runs (169 atoms): 194 to 492 s each on 8 vCPUs (AMD EPYC, Intel Xeon).", "single points in HSE06, DD-PBE0, HISS, with the search for lower states, in our DFT code, 5 runs (169 atoms): 39 to 45 s each on one H100.", "r²SCAN relaxation and single point, in our DFT code, 5 runs (169 atoms): 178 to 285 s each on 8 vCPUs (AMD EPYC, Intel Xeon).", "single points in HSE06, DD-PBE0, HISS, with the search for lower states, in our DFT code, 5 runs (169 atoms): 45 to 57 s each on one H200.", "HSE06 relaxation and single point, in our DFT code, 3 runs (169 atoms): 23 to 30 s each on one H200.", "the whole cell's rough r²SCAN force constants, by finite differences, in our DFT code, 8 runs (169 atoms): 189 to 231 s each on one H100.", "HSE06 saddle search and single point, in our DFT code, 2 runs (169 atoms): 34 s each on one H100.", "HSE06 relaxation and single point, in our DFT code, 2 runs (169 atoms): 23 to 26 s each on one H100.", "HSE06 saddle search and single point, in our DFT code, 2 runs (169 atoms): 28 to 31 s each on one H200.", "the whole cell's rough r²SCAN force constants, by finite differences, in our DFT code, 3 runs (169 atoms): 197 to 222 s each on one H200.", "single points in r²SCAN, HSE06, DD-PBE0, HISS, with the search for lower states, in our DFT code, 6 runs (169 atoms): 41 to 79 s each on one H100."]}